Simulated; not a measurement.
{"formula": "CdGa2S4", "space_group": "I-4", "property": "the gap and the moments in a hybrid functional", "method": {"name": "a hybrid functional, starting from the crystal as relaxed in r²SCAN", "program": "dft", "settings": {"hybrid": "r2SCAN0"}, "run_in": "r²SCAN0", "as_run": ["The DFT code calculated the crystal as relaxed in r²SCAN, with no atom moved, in r²SCAN0, which has 25% exact exchange at every range, with the rest of exchange and correlation from r²SCAN."], "in_general": "Bands and any moments are made self-consistent in the hybrid from the ground state's magnetic order, with atoms held and without spin–orbit coupling. The less a crystal screens, the more exact exchange it needs. In our tests against 125 nonmagnetic solids' measured gaps, HSE06 was mostly nearer where PBE0 gave under 5 eV, which averaged 0.5 too wide. PBE0 was nearer above. Beyond 6.5 eV both fell short. The DFT code gives the levels and the moments, and our own scripts find the band edges among them."}, "notes": ["The DFT code calculated the crystal as relaxed in r²SCAN, with no atom moved, in r²SCAN0, which has 25% exact exchange at every range, with the rest of exchange and correlation from r²SCAN."], "values": {"band_gap_by_r²SCAN0_in_eV": 4.28}, "structure": {"cell": {"a": 5.6, "c": 10.198}, "sites": [["Cd", "2a", 0, 0, 0], ["Ga", "2b", 0, 0, 0.5], ["Ga", "2c", 0, 0.5, 0.25], ["S", "8g", 0.2332, 0.2271, 0.6354]], "relaxed_in": "r²SCAN", "starting_structure": "a measured one from the Crystallography Open Database"}, "notes_on_the_results": {"notes": ["Band gap (r²SCAN0): 4.28 eV, direct, at Γ. r²SCAN's own gap is 2.73 eV, and direct."]}, "run_times": {"this_calculation": ["r²SCAN0 single point with band energies (7 atoms, 4×4×4 k-mesh, bands at 2 k-points): 27 s on 16 vCPUs (AMD EPYC)."]}}